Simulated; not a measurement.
{"formula": "MgSnSb2", "space_group": "I-42d", "property": "Seebeck coefficient against doping and temperature", "of": {"carriers": "holes"}, "method": {"name": "Boltzmann equation at a constant relaxation time, on r²SCAN's bands with spin–orbit coupling and without rVV10", "program": "The DFT code and BoltzTraP2 26.3.1", "known_error": "In our tests on 18 doped crystals with gaps under 1 eV in r²SCAN, it missed 76 measured coefficients by 24 μV/K in the median, and nine in ten by under 100."}, "notes": ["BoltzTraP2 interpolated the bands from 179 k-points that symmetry leaves distinct, and misses further points near the edges by about 2 meV.", "Each mass is that of one parabolic band with as many holes and the same conductivity or Seebeck coefficient. Those are of the holes alone, and count the undoped crystal's own among them.", "The values without an axis are for grains of all orientations side by side.", "While one sign of carrier conducts, the coefficient depends on how the relaxation time changes with energy, and not on its length. The second set of values has scattering in proportion to the density of states, which in doped crystals missed measurements by more, nearly always falling short, and sometimes had the wrong sign.", "The highest power factor is sought among the dopings of 10¹⁷ to 10²¹ per cm³ that give the coefficient the carriers' own sign, and leave the Fermi level within 0.5 eV of the gap.", "Doping only moves the Fermi level in the static crystal's bands, which is crude at 10²¹ per cm³. Phonon drag and polarons are left out, and whether the crystal can be so doped or so heated isn't calculated.", "The remaining notes are on the crystal's structure and ground state.", "Without spin–orbit coupling, a narrow gap in r²SCAN+rVV10 of a compound of Sb, Te, Hg or Tl can be too wide as well as too narrow.", "With spin–orbit coupling a gap in r²SCAN+rVV10 is usually too narrow, so it needn't be nearer the real one than the gap without."], "caution": "Some of these results are doubtful; see the notes after them.", "structure": {"cell": {"a": 6.538, "c": 12.842}, "sites": [["Mg", "4a", 0, 0, 0], ["Sn", "4b", 0, 0, 0.5], ["Sb", "8d", 0.249, 0.25, 0.125]], "relaxed_in": "r²SCAN+rVV10", "starting_structure": "a calculated one, made by putting other elements into a structure from the Materials Project or the Crystallography Open Database and relaxing it with the learned potential PET-OMat"}, "values": {"net_doping_per_cm3": [1e+18, 1e+19, 1e+20, 1e+21], "seebeck_coefficient_microvolt_per_K": {"300 K": [400, 224, 91, 28], "600 K": [523, 332, 161, 58], "900 K": [176, 386, 214, 85]}, "seebeck_coefficient_with_scattering_by_density_of_states_microvolt_per_K": {"300 K": [273, 119, 47, -4], "600 K": [405, 232, 92, 2], "900 K": [-53, 276, 132, 13]}, "seebeck_coefficient_by_axis_microvolt_per_K": {"a": {"300 K": [418, 235, 91, 27], "600 K": [527, 336, 160, 55], "900 K": [154, 385, 212, 82]}, "c": {"300 K": [372, 206, 92, 30], "600 K": [516, 327, 162, 62], "900 K": [219, 388, 217, 91]}}, "conductivity_over_relaxation_time_1e18_per_ohm_m_s": {"300 K": [0.074, 0.69, 6.1, 41], "600 K": [0.063, 0.62, 5.7, 40], "900 K": [0.12, 0.56, 5.2, 38]}, "conductivity_over_relaxation_time_by_axis_1e18_per_ohm_m_s": {"a": {"300 K": [0.066, 0.65, 6.1, 40], "600 K": [0.061, 0.6, 5.6, 39], "900 K": [0.12, 0.55, 5.1, 36]}, "c": {"300 K": [0.089, 0.76, 6.1, 44], "600 K": [0.067, 0.65, 5.8, 43], "900 K": [0.12, 0.58, 5.4, 41]}}, "undoped_seebeck_coefficient_microvolt_per_K": {"600 K": -229, "900 K": -120}, "undoped_seebeck_coefficient_with_scattering_by_density_of_states_microvolt_per_K": {"600 K": -452, "900 K": -231}, "undoped_seebeck_coefficient_by_axis_microvolt_per_K": {"a": {"600 K": -256, "900 K": -146}, "c": {"600 K": -173, "900 K": -66}}, "undoped_conductivity_over_relaxation_time_1e18_per_ohm_m_s": {"600 K": 0.0059, "900 K": 0.11}, "undoped_conductivity_over_relaxation_time_by_axis_1e18_per_ohm_m_s": {"a": {"600 K": 0.006, "900 K": 0.11}, "c": {"600 K": 0.0058, "900 K": 0.1}}, "undoped_carriers_of_each_sign_per_cm3": {"600 K": 3.3e+16, "900 K": 8.3e+17}, "fermi_level_below_the_valence_band_top_eV": {"300 K": [-0.04, 0.03, 0.14, 0.43], "600 K": [-0.16, -0.04, 0.11, 0.41], "900 K": [-0.29, -0.13, 0.07, 0.39]}, "conductivity_mass_in_electron_masses": {"300 K": [0.38, 0.41, 0.46, 0.68], "600 K": [0.45, 0.46, 0.49, 0.7], "900 K": [0.51, 0.51, 0.54, 0.74]}, "seebeck_mass_in_electron_masses": {"300 K": [0.48, 0.55, 0.69, 0.93], "600 K": [0.65, 0.66, 0.73, 0.98], "900 K": [0.73, 0.74, 0.78, 0.99]}, "highest_power_factor_over_relaxation_time_1e10_W_per_m_K2_s": {"300 K": 5.1, "600 K": 15, "900 K": 29}, "doping_at_that_power_factor_per_cm3": {"300 K": 7e+19, "600 K": 2e+20, "900 K": 4e+20}, "seebeck_coefficient_at_that_power_factor_microvolt_per_K": {"300 K": 108, "600 K": 122, "900 K": 124}, "gap_of_these_bands_eV": 0.63}, "ground_state": {"method": "r²SCAN+rVV10", "program": "dft", "energy_above_hull_meV_per_atom": 22, "magnetic_order": "none"}, "notes_on_the_results": {"notes": ["The undoped crystal's own electrons and holes change the coefficient by 10 μV/K or more up to 10¹⁹ per cm³ at 900 K, and the second set's often at heavier doping and lower temperature too. Those values hang on the gap, and on giving electrons and holes the same relaxation time. r²SCAN usually makes a gap too narrow. HSE06 gives these bands a gap of 0.85 eV.", "The bands have a gap of 0.63 eV, against a gap of 0.82 eV without spin–orbit coupling.", "Within 0.3 eV of their top, the valence bands have maxima at Γ (one valley) and at Γ (one valley, 0.06 eV lower).", "The undoped values hang on the gap, and the coefficient above all on the assumption that electrons and holes have the same relaxation time. At 600 K they hold only for a perfect crystal, since a real one's defects can outnumber so few carriers. At 300 K the gap is too wide for the sums to give them."]}, "run_times": {"this_property": ["r²SCAN single point, 2 runs (8 atoms): 6 s (32 k-points) and 10 s (147 k-points) on 4 vCPUs.", "r²SCAN single point with band energies, 2 runs (8 atoms, 75 k-points): 9 s (bands at 3 k-points) and 23 s (bands at 61 k-points) on 4 vCPUs (Intel Xeon 6975P-C).", "r²SCAN+SOC single point with band energies (8 atoms, 75 k-points, bands at 20 k-points): 60 s on 4 vCPUs (Intel Xeon Platinum 8488C).", "r²SCAN+SOC single point with band energies, 3 runs (8 atoms, 75 k-points): from 15 s (bands at 17 k-points) to 62 s (bands at 84 k-points) on 16 vCPUs, summing to 1.7 min.", "BoltzTraP2, band interpolation and Boltzmann transport (8 atoms, 16 bands, 179 irreducible k-points): 9 s on 4 vCPUs (Intel Xeon).", "BoltzTraP2, band interpolation and search for valleys (8 atoms, 16 bands, 179 irreducible k-points): 11 s on 4 vCPUs (AMD EPYC).", "Together these used 36 vCPU-minutes."]}}